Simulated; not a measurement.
{"formula": "V2Rh3In", "space_group": "P4/mmm", "property": "optical response and colour of a metal", "method": {"name": "r²SCAN", "program": "dft", "known_error": "In our tests on 21 metals, its reflectance near 633 nm missed the measured one by 4 percentage points in the median, but by 19 to 28 in copper, TiN and AuAl₂, and in an earlier test by 38 in VN."}, "notes": ["The spectrum is that of independent particles, without local fields or spin–orbit coupling. The free electrons' damping isn't calculated, but taken as 0.1 eV. The transitions between bands are smeared by 0.1 eV, and their lifetimes, which would smooth peaks and dips, are left out.", "A reflectance is a flat surface's at normal incidence, and the colour is that of its mirror reflection in daylight. They and ε are means over polarisations. The film is free-standing and has that mean ε, and the sunlight is AM1.5G. The sphere is far smaller than the wavelength, and a value for a range is a mean over photon energy.", "These are the figures of the magnetic order that is given, and can change much with that order. The plasma energy and colour can be far off if the moments are false.", "The lowest plasmon is taken as the first energy at which ε₁ rises through zero with an ε₂ under 2, or under 5 if that zero is sharp. The strongest peak of energy loss can lie far higher. Over 8 eV ε₁ often grazes zero, so the plasmon can be many eV wide, and another zero could have counted. Its energy hasn't been tested against measurement.", "The remaining notes are on the crystal's structure and ground state.", "r²SCAN can give a metal moments that are too large, or that the real one lacks, and can choose the wrong order."], "caution": "The crystal's structure or ground state is in some doubt; see the notes after the results.", "structure": {"cell": {"a": 2.858, "c": 10.728}, "sites": [["V", "2g", 0, 0, 0.1619], ["Rh", "1c", 0.5, 0.5, 0], ["Rh", "2h", 0.5, 0.5, 0.3121], ["In", "1b", 0, 0, 0.5]], "relaxed_in": "r²SCAN", "starting_structure": "a calculated one from the Alexandria database"}, "values": {"unscreened_plasma_energy_of_free_electrons_eV": 3.82, "least_unscreened_plasma_energy_over_polarisations_eV": 3.04, "polarisation_of_plasmon_and_onset": "across c", "lowest_plasmon_eV": 11.61, "interband_onset_eV": null, "reflectance_percent": {"450 nm": 60, "550 nm": 58, "633 nm": 60, "650 nm": 60}, "permittivity_at_633_nm": {"ε1": 1.6, "ε2": 31}, "interband_ε2": {"0.5 eV": 92, "0.75 eV": 63, "1 eV": 46, "1.25 eV": 40, "1.5 eV": 37, "2 eV": 30, "3 eV": 22, "5 eV": 9.1}, "colour_CIELAB": {"L*": 81, "a*": 1, "b*": -1, "C*": 1}, "sunlight_absorbed_by_an_opaque_piece_percent": 37, "daylight_through_a_10_nm_film_percent": 15, "width_of_hyperbolic_range_eV": 0.0, "absorption_of_a_small_sphere_in_water_um2_per_um3": {"400 to 700 nm": 9.8, "700 to 1350 nm": 3.6}, "mean_interband_ε2_from_800_to_2500_nm": 54}, "ground_state": {"method": "r²SCAN", "program": "dft", "energy_above_hull_meV_per_atom": 38, "magnetic_order": "antiferromagnetic", "kind_of_order_is_decided_in_this_method": false}, "notes_on_the_results": {"notes": ["The free electrons' plasma energy is 3.82 eV (4.2 across c and 3.0 along c). The plasmon is given for light polarised across c, where the crystal conducts best. That polarisation's ε₁ first rises through zero at 0.44 eV, but with an ε₂ of 82 that is too damped to count as a plasmon. The lowest zero that is sharp, or has little loss, is the plasmon at 11.61 eV.", "Up to 8 eV, the mean ε₂ of the transitions between bands has a local peak of 94 at 0.5 eV. For light polarised across c, the ε₂ of the transitions between bands is already over 1 at 0.3 eV, the lowest energy that is looked at, so no onset is given. A clear window, in which it stays under 1 just above the plasmon, is looked for only where the plasmon lies under 5 eV.", "At 633 nm, depending on the polarisation, it reflects 61% across c and 57% along c, a contrast of 4 points.", "The absorption of a small sphere of it in water has no strong, clear peak between 0.5 and 5 eV, but rises to 55 μm² per μm³ by 5 eV. The sphere's plasmon needs ε₁ near −3.5 and a small ε₂.", "From 0.81 eV to 1.34 eV, ε₁ is negative for one polarisation and positive for another, and that is the widest of several such stretches. But to count as hyperbolic it has to be larger in size than ε₂ in both, and no such range is 0.05 eV wide. Within that stretch it comes nearest at 1.08 eV, where ε is 7.4 + 44i across c and −7.7 + 45i along c.", "The remaining notes are on the crystal's structure and ground state.", "The magnetic order is undecided, since the lowest states are too close to rank with confidence."]}, "run_times": {"this_property": ["r²SCAN single point with independent-particle optics (6 atoms, 1,152 k-points, 99 bands, k·p interpolation between the k-points, spin-polarised): 3.1 min on 4 vCPUs (AMD EPYC)."]}}